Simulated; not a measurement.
{"formula": "NaBa2ReO6", "space_group": "Fm-3m", "property": "effective masses", "method": {"name": "r²SCAN without spin–orbit coupling or phonons, as the bare bands' conductivity masses, averaged over each edge's carriers at 300 K", "program": "The DFT code and BoltzTraP2 26.3.1", "known_error": "In our tests against HSE06 with spin–orbit coupling, r²SCAN's mean masses were 8% off for the electrons of 12 semiconductors and 13% off for the holes of nine, which were mostly too light."}, "notes": ["The distance to the next band is the least at one k-point, among the states within 0.1 eV of the edge.", "Spin–orbit coupling on its heavy atoms can change the masses markedly.", "The remaining notes are on the crystal's structure and ground state.", "The gap in r²SCAN is typically 20 to 30% too narrow, by our tests."], "values": {"electron_mass_mₑ": 1.1, "electron_density_of_states_mass_mₑ": 2.3, "effective_density_of_conduction_states_at_300_K_per_cm3": 8.9e+19, "conduction_bottom_at": "X", "distance_to_the_next_conduction_band_eV": 0.8, "hole_mass_mₑ": 2.9, "hole_density_of_states_mass_mₑ": 9.2, "effective_density_of_valence_states_at_300_K_per_cm3": 7e+20, "valence_top_at": "Γ", "distance_to_the_next_valence_band_eV": 0.0}, "structure": {"cell": {"a": 8.296}, "sites": [["Na", "4a", 0, 0, 0], ["Ba", "8c", 0.25, 0.25, 0.25], ["Re", "4b", 0.5, 0.5, 0.5], ["O", "24e", 0.274, 0, 0]], "relaxed_in": "r²SCAN", "starting_structure": "a measured one from the Crystallography Open Database"}, "ground_state": {"method": "r²SCAN", "program": "dft", "energy_above_hull_meV_per_atom": 0, "magnetic_order": "none"}, "notes_on_the_results": {"notes": ["Three bands meet at the valence top."]}, "run_times": {"this_property": ["r²SCAN single point with band energies, 3 runs (10 atoms, 4×4×4 k-mesh): from 6 s (bands at 20 k-points) to 13 s (bands at 115 k-points) on 4 vCPUs (AMD EPYC), summing to 31 s.", "r²SCAN single point with band energies, 2 runs (10 atoms, 4×4×4 k-mesh, bands at 320 k-points): 8 s each on 16 vCPUs (AMD EPYC).", "BoltzTraP2, band interpolation and Boltzmann transport (10 atoms, 8 bands, 230 irreducible k-points): 7 s on 4 vCPUs (Intel Xeon).", "Together these used 6.8 vCPU-minutes."]}}